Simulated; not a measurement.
{"formula": "Sr3Si8P14", "space_group": "P2_1/c", "property": "relaxed structure and formation energy", "method": {"name": "r²SCAN", "program": "dft", "known_error": "On compounds other than oxides and halides in our tests, it missed measured formation enthalpies by 0.06 eV per atom and volumes by 1.6% on average. Its competing phases and elements may have used one too. Put on one zero, their energies agreed within 0.13 meV per atom in nine of ten, but about one magnetic run in fifty ended in another state."}, "notes": ["A learned potential took the relaxation's first steps, and DFT finished it. No distortion of lower symmetry was looked for, except any that an order of spins or orbitals brings, so the crystal may be unstable against one.", "The hull is built from a list of measured and predicted phases of these elements, in the same method. Most of those were relaxed by a learned potential and then loosely by DFT, which in a few left the potential's cell as it was.", "A label such as Sr1 counts that element's sites, in the structure's order.", "The formation energy is relative to fcc Sr (ferromagnetic in r²SCAN, unlike the real metal; the moments lower that metal by about 8 meV per Sr atom), diamond Si and black P (measured enthalpies usually start from red P or else from white P, which lies higher).", "Our list of phases has no other structure of this formula, so none was compared.", "The gap in r²SCAN is typically 20 to 30% too narrow, by our tests."], "values": {"formation_energy_eV_per_atom": -0.517, "energy_above_hull_meV_per_atom": 0, "cohesive_energy_eV_per_atom": 4.12, "band_gap_eV": 1.17, "gap_is_direct": false, "least_direct_gap_eV": 1.52, "density_g_per_cm3": 2.83, "volume_Å3_per_atom": 21.65, "magnetic_order": "none", "dimensions_of_bonding": 3, "is_polar": false, "nearest_neighbours_Å": {"P–P": 2.17, "Si–P": 2.23, "Sr–P": 3.02}, "neighbours": {"Sr1": "8 P at 3.03 to 3.30 Å [SrP₈ cube]", "Sr2": "8 P at 3.02 to 3.58 Å", "Si1": "3 P (2 at 2.23 and 1 at 2.24 Å) and 1 Si at 2.38 Å [SiP₃, with angles of 108 and 110°]", "Si2": "3 P (2 at 2.26 and 1 at 2.27 Å) and 1 Si at 2.38 Å [SiP₃, with angles of 108, 113 and 114°]", "Si3 and Si4": "4 P at 2.24 to 2.29 Å [SiP₄ tetrahedron, angles 99 to 118°]", "P1": "1 P at 2.17 Å, 1 Si at 2.24 Å (P–P–Si 104°) and 2 Sr at 3.02 and 3.03 Å", "P2": "2 Si at 2.23 Å (109° apart) and 3 Sr (1 at 3.11, 1 at 3.19 and 1 at 3.40 Å)", "P3 and P6": "1 P at 2.17 to 2.22 Å, 2 Si at 2.25 to 2.29 Å and 1 Sr at 3.20 to 3.21 Å", "P4": "3 Si (1 at 2.24, 1 at 2.26 and 1 at 2.27 Å) and 1 Sr at 3.30 Å", "P5": "1 P at 2.22 Å, 1 Si at 2.26 Å (P–P–Si 95°) and 3 Sr (1 at 3.26, 1 at 3.48 and 1 at 3.58 Å)", "P7": "3 Si (1 at 2.27, 1 at 2.28 and 1 at 2.29 Å) and 1 Sr at 3.12 Å"}, "shortest_distances_of_other_pairs_Å": {"Sr–Si": 3.87}, "lowest_mixture_of_other_formulas": [{"formula": "SrSi7P10", "space_group": "P1", "share_of_atoms": 0.669, "formation_energy_eV_per_atom": -0.338, "structure_is_from": "OQMD"}, {"formula": "SrSiP2", "space_group": "C2/c", "share_of_atoms": 0.24, "formation_energy_eV_per_atom": -0.843, "structure_is_from": "Alexandria"}, {"formula": "SrP3", "space_group": "C2/m", "share_of_atoms": 0.091, "formation_energy_eV_per_atom": -0.784, "structure_is_from": "the Materials Project"}], "energy_above_that_mixture_meV_per_atom": -17}, "structure": {"cell": {"a": 12.402, "b": 13.74, "c": 6.352, "beta": 90.67}, "sites": [["Sr", "2a", 0, 0, 0], ["Sr", "4e", 0.3298, 0.157, 0.8222], ["Si", "4e", 0.0777, 0.1862, 0.4632], ["Si", "4e", 0.1144, 0.6861, 0.0368], ["Si", "4e", 0.3497, 0.6892, 0.3793], ["Si", "4e", 0.3492, 0.5485, 0.8837], ["P", "4e", 0.1386, 0.0528, 0.6272], ["P", "4e", 0.1412, 0.1843, 0.1359], ["P", "4e", 0.1675, 0.5489, 0.8717], ["P", "4e", 0.1698, 0.6758, 0.3782], ["P", "4e", 0.4104, 0.1007, 0.2972], ["P", "4e", 0.4176, 0.5573, 0.2196], ["P", "4e", 0.4206, 0.6799, 0.7116]], "relaxed_in": "r²SCAN", "before_relaxation": {"source": "a guess, made by putting other elements into another crystal's structure, and relaxing or resizing it with learned potentials", "space_group": "P2_1/c", "cell": {"a": 12.362, "b": 13.749, "c": 6.373, "beta": 90.83}, "sites": [["Sr", "2a", 0, 0, 0], ["Sr", "4e", 0.3301, 0.1583, 0.8259], ["Si", "4e", 0.0784, 0.1857, 0.4651], ["Si", "4e", 0.1133, 0.686, 0.0376], ["Si", "4e", 0.3482, 0.6889, 0.3792], ["Si", "4e", 0.3498, 0.5478, 0.8862], ["P", "4e", 0.1403, 0.0525, 0.6283], ["P", "4e", 0.1424, 0.1849, 0.1388], ["P", "4e", 0.1679, 0.5491, 0.8733], ["P", "4e", 0.1675, 0.6757, 0.3794], ["P", "4e", 0.4111, 0.1002, 0.2924], ["P", "4e", 0.4163, 0.5564, 0.2223], ["P", "4e", 0.4187, 0.6795, 0.7121]]}}, "notes_on_the_results": {"notes": ["Through its 8 P, Sr1 shares edges with 2 Sr, and corners with 2 Sr and 16 Si. Through its 8 P, Sr2 shares faces with 2 Sr, edges with 1 Sr and 3 Si, and corners with 3 Sr and 7 Si. Through its 3 to 4 P, each Si shares edges with 0 to 2 Sr, and corners with 3 to 4 Sr and 2 to 7 Si (Si–P–Si 104 to 110°).", "The relaxed crystal is itself among the listed phases, one built by analogy with a form of Ca₃Si₈P₁₄.", "No moments survive from a start with parallel spins.", "The band gap is indirect, from Γ to a point near k = (0.1, 0, −0.43). The least direct gap lies at a point near k = (0.05, 0, −0.38). Here k is in the reciprocal axes of the conventional cell."]}, "run_times": {"relaxation_and_ground_state": ["The learned potential PET-MAD, first guess at the structure, which DFT may not use (50 atoms): 14 s on 4 vCPUs (AMD EPYC).", "r²SCAN single point, 2 runs (50 atoms): 22 s (8 k-points, spin-polarised) and 24 s (40 k-points) on 16 vCPUs (AMD EPYC).", "r²SCAN relaxation (50 atoms, 8 k-points, 6 steps): 41 s on 16 vCPUs (Intel Xeon).", "r²SCAN single point with band energies, 2 runs (50 atoms, 8 k-points): 50 s (bands at 49 k-points) and 69 s (bands at 79 k-points) on 16 vCPUs (AMD EPYC).", "Together these used 56 vCPU-minutes."]}}